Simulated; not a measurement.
{"formula": "FeCo3", "space_group": "Imma", "property": "relaxed structure and formation energy", "method": {"name": "r²SCAN", "program": "dft", "known_error": "On magnetic metals in our tests, it missed measured formation enthalpies by 0.08 eV per atom and volumes by 2% on average. Its competing phases and elements may have used one too. Put on one zero, their energies agreed within 0.13 meV per atom in nine of ten, but about one magnetic run in fifty ended in another state."}, "notes": ["A learned potential took the relaxation's first steps, and DFT finished it. No distortion of lower symmetry was looked for, except any that an order of spins or orbitals brings, so the crystal may be unstable against one.", "The hull is built from a list of measured and predicted phases of these elements, in the same method. Most of those were relaxed by a learned potential and then loosely by DFT, which in a few left the potential's cell as it was.", "In our tests the cohesive energies of 22 transition metals missed by 0.4 eV per atom on average, and a compound carries its elements' errors in proportion.", "The states at the Fermi level are averaged over about 0.1 eV.", "A label such as Co1 counts that element's sites, in the structure's order.", "The formation energy is relative to ferromagnetic bcc Fe and ferromagnetic fcc Co (lower in r²SCAN than its usual form).", "r²SCAN puts the magnetic metals Cr, Fe and Co too low in energy beside many of their compounds, so one that has been made can seem unstable, most of all where that element is among its competing phases. In our tests, the formation energies of CoSb, Co₂P, Zr₂Co, HfCo₂, FeGe, FeSi and Cr₃Si lay about 0.1 to 0.2 eV per atom above measured ones, but those of Pt's alloys with Cr or Fe (CrPt₃, FePt, FePt₃ and Fe₃Pt) lay about as far below.", "r²SCAN can give a metal moments that are too large, or that the real one lacks, and can choose the wrong order."], "structure": {"cell": {"a": 2.815, "b": 3.988, "c": 15.935}, "sites": [["Fe", "4e", 0, 0.25, 0.0629], ["Co", "4e", 0, 0.25, 0.3138], ["Co", "4e", 0, 0.25, 0.5628], ["Co", "4e", 0, 0.25, 0.8106]], "relaxed_in": "r²SCAN", "before_relaxation": {"source": "a calculated one from the Alexandria database", "space_group": "Imma", "cell": {"a": 2.845, "b": 3.981, "c": 15.928}, "sites": [["Fe", "4e", 0, 0.25, 0.0638], ["Co", "4e", 0, 0.25, 0.3136], ["Co", "4e", 0, 0.25, 0.562], ["Co", "4e", 0, 0.25, 0.8104]]}}, "values": {"formation_energy_eV_per_atom": -0.108, "energy_above_hull_meV_per_atom": 3, "cohesive_energy_eV_per_atom": 4.82, "band_gap_eV": 0.0, "states_at_fermi_level_per_eV_per_atom": 0.66, "unenhanced_sommerfeld_coefficient_mJ_per_K2_per_mol_of_atoms": 1.55, "density_g_per_cm3": 8.64, "volume_Å3_per_atom": 11.18, "magnetic_order": "ferromagnetic", "kind_of_order_is_decided_in_this_method": true, "net_moment_μB_per_formula_unit": 8.56, "dimensions_of_bonding": 3, "is_polar": false, "nearest_neighbours_Å": {"Co–Co": 2.39, "Fe–Co": 2.42}, "neighbours": {"Fe": "10 Co (8 at 2.42 to 2.45 and 2 at 2.84 Å) and 4 Fe (2 at 2.81 and 2 at 2.83 Å)", "Co1": "2 Fe at 2.42 Å and 12 Co (6 at 2.44 to 2.47 and 6 at 2.80 to 2.81 Å)", "Co2": "6 Fe (4 at 2.44 and 2 at 2.45 Å) and 8 Co (2 at 2.46 and 6 at 2.80 to 2.83 Å)", "Co3": "12 Co (8 at 2.39 to 2.46 and 4 at 2.81 Å) and 2 Fe at 2.84 Å"}, "lowest_mixture_of_other_formulas": [{"formula": "Fe3Co4", "space_group": "I4/mmm", "share_of_atoms": 0.583, "formation_energy_eV_per_atom": -0.189, "structure_is_from": "Alexandria"}, {"formula": "Co", "share_of_atoms": 0.417}], "energy_above_that_mixture_meV_per_atom": 3}, "notes_on_the_results": {"notes": ["Another structure of this formula, one from the Materials Project in space group Pm-3m, lies 94 meV per atom above the crystal."]}, "run_times": {"relaxation_and_ground_state": ["The learned potential PET-OMat, first guess at the structure, which DFT may not use (8 atoms): 12 s on 4 vCPUs (AMD EPYC).", "r²SCAN single point, 10 runs (8 atoms): from 8 s (96 k-points, spin-polarised) to 73 s (512 k-points, spin-polarised, light settings) on 4 vCPUs, summing to 4.7 min.", "r²SCAN single point, 26 runs (spin-polarised): from 11 s (16 atoms, 256 k-points, light settings) to 1.9 min (32 atoms, 128 k-points, light settings) on 16 vCPUs, summing to 9.9 min.", "r²SCAN relaxation, 6 runs (spin-polarised): from 17 s (8 atoms, 480 k-points, 6 steps) to 95 s (32 atoms, 120 k-points, 9 steps) on 16 vCPUs (AMD EPYC), summing to 3.6 min.", "r²SCAN single point, with its SCF unconverged, 6 runs (8 atoms, 512 k-points, spin-polarised, light settings): 2.3 to 8.5 min each on 4 vCPUs, summing to 34 min.", "r²SCAN single point, 7 runs (spin-polarised, light settings): from 84 s (8 atoms, 512 k-points) to 17 min (16 atoms, 256 k-points) on 16 vCPUs (AMD EPYC), summing to 27 min.", "r²SCAN single point (16 atoms, 256 k-points, spin-polarised, light settings): 3.7 min on 32 vCPUs (AMD EPYC).", "r²SCAN single point with band energies (8 atoms, 1,200 k-points, bands at 420 k-points, spin-polarised): 34 s on 16 vCPUs (AMD EPYC).", "Together these used 16 vCPU-hours."]}}